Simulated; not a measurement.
{"formula": "ScZr3O", "space_group": "Pm-3m", "property": "orbital make-up of the electronic states", "method": {"name": "r²SCAN, with Löwdin's projections of the states", "program": "our DFT code", "known_error": "In our tests on 61 crystals, our DFT code and VASP agreed within 0.05 eV on a centre and 1 point on a share nine times in ten, but another choice of orbitals often changes a share by 10 to 60% of itself, and typically moves a centre by 0.1 eV, or by 0.3 for an early metal's d and 0.7 for a metal's p."}, "notes": ["Our DFT code projects the states on free atoms' orbitals, made orthogonal by Löwdin's method, and our own script averages over energy, so counts and shares are approximate.", "A shell's centre is the mean energy of the middle 80% of its filled states, over all its element's atoms, and its marks are the means around their 10% and 90% points. Its count includes its share of the bonds, so a formally empty shell has one too.", "What a shell has below the lowest energy that is counted, as in the 2s bands of N, O and F, is left out, so its count can be short.", "Energies are from the Fermi level, and states are counted down to −12 eV. A shell may have gaps between its marks, so its centre is a mean and needn't be a level. Weight in a distant band can pull a mark far out, and the centre too.", "Densities of states are of both spins, and are converged to about 5%, except beside narrow peaks and in dips. Those at the Fermi level are averaged over about 0.1 eV, so beside a steep edge they take in its tail.", "The rest of the states lies in shells that aren't named, such as most elements' outer s, or in no orbital, as between the atoms. Most metals' empty p shells aren't projected on, so their neighbours' counts and shares take in part of that weight.", "The d shell of Sc is wide enough to take in part of the neighbours' states, so its weight in the filled states and at the Fermi level can be too high."], "structure": {"cell": {"a": 4.55}, "sites": [["Sc", "1a", 0, 0, 0], ["Zr", "3c", 0, 0.5, 0.5], ["O", "1b", 0.5, 0.5, 0.5]], "relaxed_in": "r²SCAN", "starting_structure": "a calculated one from the Alexandria database"}, "values": {"filled_shells": {"Sc 3d": {"electrons_per_atom": 1.8, "centre_eV": -1.06, "lower_mark_eV": -2.2, "upper_mark_eV": -0.1}, "Zr 4d": {"electrons_per_atom": 3.0, "centre_eV": -1.56, "lower_mark_eV": -5.2, "upper_mark_eV": -0.3}, "O 2p": {"electrons_per_atom": 4.8, "centre_eV": -6.95, "lower_mark_eV": -7.8, "upper_mark_eV": -5.8}}, "states_at_the_fermi_level_per_eV_per_atom": 1.02, "mean_states_per_eV_per_atom_in_ranges_from_the_fermi_level": {"−1.5 to 0 eV": 0.88, "−0.3 to 0 eV": 1.0, "0 to 0.3 eV": 0.91, "0 to 1.5 eV": 0.93}, "shares_at_the_fermi_level_percent": {"Zr 4d": 58, "Sc 3d": 24, "O 2p": 1, "the rest": 16}, "states_at_the_fermi_level_per_eV_per_atom_of_its_element": {"Sc 3d": 1.22, "Zr 4d": 0.99, "O 2p": 0.071}}, "ground_state": {"method": "r²SCAN", "program": "our DFT code", "energy_above_hull_meV_per_atom": 147, "magnetic_order": "none"}, "notes_on_the_results": {"notes": ["Within 1.5 eV of the Fermi level the density of states, per eV and atom and averaged over about 0.1 eV, is highest (1.55) at +1.40 eV. Within 1.5 eV of the Fermi level it is lowest (0.54) at −0.40 eV."]}, "run_times": {"this_property": ["Our DFT code, r²SCAN single point with density of states (5 atoms, 8×8×8 k-mesh, 15×15×15 k-mesh for the density of states): 12 s on 4 vCPUs (AMD EPYC)."]}}